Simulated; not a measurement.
{"formula": "Hf2MoB6", "space_group": "P6/mmm", "property": "Bader charges", "method": {"name": "r²SCAN, with Bader's analysis of the density", "program": "our DFT code", "known_error": "In our tests on over 100 crystals, our DFT code's and VASP's mean charges of an element differed by 0.01 e in the median, and by about 0.3 e at most, in perchlorates, where our DFT code's match a calculation with all the electrons."}, "notes": ["A Bader charge is not an oxidation state: in a salt it's usually smaller, and in an alloy it also counts how the atoms share the space.", "Our own script averages the atoms' charges, and gives any maximum of the density on a bond between two like atoms of a non-metal or metalloid to those atoms.", "Electrons between the atoms, as in an electride, count as an atom's unless the density has a maximum there.", "The values leave out spin–orbit coupling.", "The remaining notes are on the crystal's structure and ground state.", "r²SCAN can give a metal moments that are too large, or that the real one lacks, and can choose the wrong order."], "caution": "The crystal's structure or ground state is in some doubt; see the notes after the results.", "values": {"mean_charges_e": {"Hf": 1.7, "Mo": 0.93, "B": -0.72}, "mean_basin_volumes_Å3": {"Hf": 11.1, "Mo": 12.8, "B": 8.4}}, "structure": {"cell": {"a": 5.352, "c": 3.446}, "sites": [["Hf", "2c", "1/3", "2/3", 0], ["Mo", "1a", 0, 0, 0], ["B", "6k", 0.3305, 0, 0.5]], "relaxed_in": "r²SCAN", "starting_structure": "a calculated one from the Alexandria database"}, "ground_state": {"method": "r²SCAN", "program": "our DFT code", "energy_above_hull_meV_per_atom": 71, "magnetic_order": "ferromagnetic", "kind_of_order_is_decided_in_this_method": false}, "notes_on_the_results": {"notes": ["The remaining notes are on the crystal's structure and ground state.", "The magnetic order is undecided, since the lowest states are too close to rank with confidence."]}, "run_times": {"this_property": ["Our DFT code, r²SCAN single point with Bader charges (9 atoms, 1,400 k-points, spin-polarised): 60 s on 4 vCPUs (AMD EPYC)."]}}